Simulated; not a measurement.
{"formula": "BaPtAl3", "space_group": "I4mm", "property": "electric field gradients and quadrupole couplings", "method": {"name": "r²SCAN", "program": "dft", "known_error": "These runs use's own PAW data, which differ from the ground state's."}, "notes": ["The gradients are for atoms at rest. Vzz is the tensor's principal value of largest size. A coupling is the size of eQVzz/h, for the isotope's tabulated quadrupole moment Q (Stone, IAEA, INDC(NDS)-0833, 2021). A site's number counts its element's sites in the structure's order.", "Spin–orbit coupling is left out, which can move the gradients at and beside Pt. In our tests it moved some heavy elements' by next to nothing, and Bi's in Bi₂Se₃ by over half.", "We haven't compared a gradient at Pt with measurement, so the known error doesn't cover it."], "caution": "Some of these results are doubtful; see the notes after them.", "values": {"sites": {"Ba": {"Vzz_1e21_V_per_m2": 7.05, "asymmetry": 0.0, "isotope": "137Ba", "quadrupole_coupling_size_MHz": 40.2, "highest_NQR_line_MHz": 20.1}, "Pt": {"Vzz_1e21_V_per_m2": -3.92, "asymmetry": 0.0, "Vzz_axis": "along c (towards a neighbouring Al)"}, "Al1": {"Vzz_1e21_V_per_m2": -0.6, "asymmetry": 0.0, "isotope": "27Al", "quadrupole_coupling_size_MHz": 2.12, "highest_NQR_line_MHz": 0.636}, "Al2": {"Vzz_1e21_V_per_m2": 1.89, "asymmetry": 0.09, "isotope": "27Al", "quadrupole_coupling_size_MHz": 6.7, "highest_NQR_line_MHz": 2.01}}}, "structure": {"cell": {"a": 4.485, "c": 11.039}, "sites": [["Ba", "2a", 0, 0, 0], ["Pt", "2a", 0, 0, 0.3664], ["Al", "2a", 0, 0, 0.6021], ["Al", "4b", 0, 0.5, 0.2534]], "relaxed_in": "r²SCAN", "starting_structure": "a calculated one from the Open Quantum Materials Database"}, "ground_state": {"method": "r²SCAN", "program": "dft", "energy_above_hull_meV_per_atom": 98, "magnetic_order": "none"}, "notes_on_the_results": {"notes": ["By Löwdin's projections in the DFT code, Pt's d orbitals hold 9.07 electrons, and dxy + dx²−y² − (dxz + dyz)/2 − dz² is 0.00, with z along the axis of Vzz. These counts move charge from anions to cations, so they compare only between sites with like neighbours, and to about 0.03 electron. A positive imbalance makes Vzz more positive, but uneven p orbitals, which aren't counted, often outweigh it.", "The gradient at Pt is what is left of large parts that cancel.", "At Ba, Al1 and Al2, a coarser mesh of k-points may change the gradient by up to a quarter, or by 0.04 × 10²¹ V/m² where it is small."]}, "run_times": {"this_property": ["r²SCAN single point with electric field gradients (5 atoms, 3,888 k-points): 27 s on 4 vCPUs (Intel Xeon).", "r²SCAN single point with electric field gradients on a coarser k-mesh as a check (5 atoms, 1,600 k-points): 29 s on 4 vCPUs (Intel Xeon).", "r²SCAN single point (5 atoms, 864 k-points): 25 s on 4 vCPUs (Intel Xeon).", "Together these used 5.4 vCPU-minutes."]}}